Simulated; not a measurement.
{"title": "Cl₂ breaking the Si–Si back bond of (*Ge)(*GeH)(*Si)SiH, on Si₀.₅Ge₀.₅(100)-(2×1), with one H on each dimer atom, at site 2", "sort": "cleavage of a back bond", "process": "chemical etching, by neutral molecules or atoms in a vacuum, with no ions, light or solvent", "equation": "(*Ge)(*GeH)(*Si)SiH + Cl₂(g) → (*Ge)(*GeH)SiHCl + *SiCl", "notation": "A star marks an atom that is bound to the rest of the solid, a dot a dangling bond, and (g) one molecule or atom in the gas.", "surface": "Si₀.₅Ge₀.₅(100)-(2×1), with one H on each dimer atom.", "molecules": ["Cl₂, chlorine"], "series": [{"series": "A molecule breaks one of a surface atom's bonds (the proton's relay: none; the surface: Si₀.₅Ge₀.₅(100)-(2×1), with one H on each dimer atom; the site: 2; the bond: to *Si (a back bond); the atom's end groups: H; the atom's bonds to the solid: 3)", "what_changes": "the etchant", "here": "Cl₂"}, {"series": "A molecule breaks one of a surface atom's bonds (the etchant: Cl₂; the proton's relay: none; the surface: Si₀.₅Ge₀.₅(100)-(2×1), with one H on each dimer atom; the site: 2; the atom's end groups: H; the atom's bonds to the solid: 3; the kind of bond: one to the solid)", "what_changes": "the bond", "here": "to *Si (a back bond)"}, {"series": "A molecule breaks one of a surface atom's bonds (the etchant: Cl₂; the proton's relay: none; the atom's end groups: H; the atom's bonds to the solid: 3; the kind of bond: one to the solid)", "what_changes": "the surface and its site, and where an atom has unlike bonds the one that breaks", "here": "Si₀.₅Ge₀.₅(100)-(2×1), with one H on each dimer atom; site 2; (*Ge)(*GeH)(*Si)SiH; bond to *Si (a back bond)"}], "method": {"slab": "The slab was cut from the bulk crystal, with 7 atomic layers and an H-capped back. The lowest 2 layers and their H are held. For this record DFT relaxed all but the 32 held atoms of the slab's 80 (Ge₂₈Si₂₈H₂₄), in a periodic cell of 11.07 by 11.07 Å at 90° (1.22 nm²) that is 25 Å high. The cell's sides and the held atoms' places were set beforehand, with our DFT code, another plane-wave PAW code.", "dft": "Plane-wave PAW DFT in VASP 6.6.1, with a cutoff of 500 eV, a 2×2 mesh of k-points shifted from Γ by 0.5 and 0.5 of a step, Gaussian smearing of 0.01 eV and a dipole correction. Each gas is one molecule in a box, at the same cutoff. The PAW datasets are VASP's Cl_h, Ge_GW, H_GW and Si, whose projectors are applied in real space on slabs. Structures were converged on r²SCAN+rVV10's own forces, to 0.03 eV/Å unless a doubt says otherwise, by our optimiser, in which a learned potential only chooses the next point. Each energy is then a single point from a fresh start, with its total moment held at a whole number. Where a closed shell on a slab had orbitals that polarise easily, or a narrow gap, a start with opposed moments was tried too, and a triplet if that won, if the gap was narrow or, in r²SCAN+rVV10, if one atom had filled and empty levels close together. A molecule with a small gap was tried at other total moments. Other methods began from r²SCAN+rVV10's moments, and on a slab kept an open shell's total. The lowest state is given, and that search can miss a lower one. The values in HSE06-D3(BJ), rev-vdW-DF2 and RPBE are such single points on r²SCAN+rVV10's structures, and not those methods' own minima or saddles. RPBE has no dispersion term, so can put a state that dispersion binds, as it does a large adsorbed molecule, far too high. Short launches in RPBE start each run, seed its spins, and print the charges of r²SCAN+rVV10's orbitals, which they then hold still. Their energies and forces, of which VASP can warn, aren't used. HSE06's exact exchange is on VASP's coarser grid (PRECFOCK = Fast), which by an estimate puts about 1% of such cases off by 0.02 to 0.05 eV, or over 10% of a small value.", "search": "Paths were searched with the potential PET-MAD (PET-MAD-S 1.6, learned from r²SCAN without spin), with D3(BJ) added. From 1 choice of reacting atoms it relaxed 80 poses with the bonds half made, tried to climb from 10 of them to saddles, and drove the bonds from 26 other starts, and found 0 paths. A path, or another reaction altogether, may exist. Beside those counts, a second search from 27 new starts, with another learned potential, offered DFT no further path. Paths that begin after some other reaction were refused. That was so for 3 of the first search's tries, so another reaction may come first. Products with no other broken bond were also sought from every side of the bond. A further try sought open lines along which to lead the etchant to the bond, but none looked promising in PET-MAD, so DFT followed none.", "zero_point_terms": "They are harmonic, from the vibrations of 12 atoms at and around the reacting bonds, with all the others held. DFT's are from central differences of 0.03 Å, which soften the turning of an X–H, so that a free H₂'s or HF's reads up to about 200i cm⁻¹. "}, "known_errors": ["Where 17 saddles from the same search were set against experiments, mostly for small molecules on silicon and metals, r²SCAN+rVV10's energy from the gas was off by 0.38 eV on average (70% of their mean size), and too low in 16. Against seven measured activation energies of eliminations from silanes, halodisilanes and germanes in the gas, r²SCAN+rVV10 with zero-point terms was off by 0.18 eV on average (8%), and missed our mark on the changes between like reactions (0.28 eV off, or about 100% of their mean size). On those molecules ωB97M-V (7%) and CCSD(T) (5%) met our marks. The highest step of one atom's removal didn't predict the measured activation energies of eight whole etches of Si and SiO₂, and missed our mark. Three of those, all by halogens or their atoms, had a stage for which no path to a stable product was found, and the other five were off by 0.8 eV on average (about 80%). These checks, and any counts of repeated searches, are from calculations in our DFT code, another code. The quickest 26 of 28 steps that were searched afresh in both codes had the same sort of outcome, though in one a search found only a part of the path. Their r²SCAN+rVV10 barriers and other energies differed by a mean 0.018 eV (under 2%), and by at most 0.05 eV but for two reaction energies (0.13 and 0.28 eV), whose searches probably found different products. The other 2 weren't compared.", "In a random 44 steps with a whole barrier, a harder search from another seed moved that by a mean 0.04 eV (3%), and lowered no highest saddle by over 0.05 eV, but in two it found only a barrier 0.3 or 0.5 eV (5 or 48%) higher. Of eight with a partial or stray path, it lowered one by 1.05 eV (75% of those barriers' mean). Of 11 with no barrier, it gave a saddle in one. ", "Energies are electronic ones, extrapolated to no smearing, with no zero-point, thermal or entropy terms and no spin–orbit coupling. They hold for this slab and coverage, and the slab's size wasn't varied for this case."], "doubts": ["In this step both of the molecule's halves form new bonds. A step in which one atom is taken and the rest escapes as a radical wasn't searched, and may be easier.", "The alloy is one random arrangement, with each layer half Ge and every dimer Si–Ge, whereas Ge gathers at a real face."], "reacting_bonds": {"mechanism_searched": "The reacting Si atom gains Cl, and the Si atom from which it parts gains Cl.", "where_the_product's_search_began": "directly", "bonds_to_form": ["Si49–Cl81", "Si42–Cl82"], "bonds_to_break": ["Cl81–Cl82", "Si49–Si42"]}, "outcome": "No path for this step was found, so the barrier is unknown. The search ended thus: “The search with the potential found no path.” The product is the lowest that a separate search with the potential found, relaxed by DFT.", "values": [{"quantity": "barrier", "definition": "No path was found.", "eV": null}, {"quantity": "reaction energy", "definition": "The energy of the surface after the step less that of the reactants apart. It's negative where the step releases energy.", "eV": {"r²SCAN+rVV10": -2.28, "HSE06-D3(BJ)": -2.23, "rev-vdW-DF2": -2.15, "RPBE": -1.41}, "agreement": "The slab's 3 methods with dispersion agree on the sign, and span 0.13 eV, or 6% of r²SCAN+rVV10's value. RPBE, without dispersion, has the same sign as r²SCAN+rVV10.", "zero_point_term_to_add_eV": {"r²SCAN+rVV10": 0.05}}], "states": {"about": "All of these are r²SCAN+rVV10's, unless a key names another method. An atom's number is its place in the cell, and a bonded neighbour is any atom within about 1.3 times the sum of the covalent radii, which at a saddle can be a mere contact. Energies count from the surface before the step, with any arriving gas far away. Stiff vibrations are the harmonic ones above 1300 cm⁻¹, of the atoms around the reacting bonds alone. A slab's gap and edges are those of the whole thin slab at its k-points, surface states and underside included, so they aren't the material's own. Those points omit Γ, so they can overstate even the slab's gap, and serve only to compare states. Where a molecule has no bound empty level, its LUMO is a state of its box. The dipole is the whole cell's, and is positive where its positive end is on top. Bader's charges are left out where their basins were doubtful, and on a slab with covalent bonds between like atoms, where their signs can mislead. Hirshfeld's are on another scale, and are usually several times smaller. ", "in_order": [{"state": "the surface before the step", "is": "a minimum", "lengths_Å": {"Si49–Si42": 2.36}, "stiff_vibrations_per_cm": [2078, 2085, 2156], "bonded_neighbours_Å": {"Si42": "Si37 2.36, Si49 2.36, Si34 2.39, Ge50 2.41", "Si49": "H73 1.49, Si42 2.36, Ge41 2.40, Ge52 2.45"}, "hirshfeld_charges_e": {"Si42": 0.0, "Si49": 0.08}, "gap_eV": {"r²SCAN+rVV10": 1.68, "HSE06-D3(BJ)": 2.07}, "band_edges_from_the_vacuum_eV": {"r²SCAN+rVV10": {"highest_filled": -5.06, "lowest_empty": -3.38}, "HSE06-D3(BJ)": {"highest_filled": -5.27, "lowest_empty": -3.2}}, "dipole_e_Å": 0.01}, {"state": "the arriving gas", "is": "a molecule of Cl₂", "lengths_Å": {"Cl81–Cl82": 1.99}, "bonded_neighbours_Å": {"Cl81": "Cl82 1.99", "Cl82": "Cl81 1.99"}, "hirshfeld_charges_e": {"Cl81": 0.0, "Cl82": 0.0}, "homo_lumo_gap_eV": {"r²SCAN+rVV10": 3.5, "HSE06-D3(BJ)": 4.8}}, {"state": "the surface after the step", "is": "a minimum", "energy_eV": -2.28, "lengths_Å": {"Si49–Cl81": 2.07, "Si42–Cl82": 2.11, "Cl81–Cl82": 3.17, "Si49–Si42": 4.17}, "stiff_vibrations_per_cm": [2071, 2106, 2133], "bonded_neighbours_Å": {"Si42": "Cl82 2.11, Si34 2.34, Si37 2.40, Ge50 2.39", "Si49": "H73 1.49, Cl81 2.07, Ge52 2.40, Ge41 2.49", "Cl81": "Si49 2.07", "Cl82": "Si42 2.11"}, "hirshfeld_charges_e": {"Si42": 0.1, "Si49": 0.15, "Cl81": -0.12, "Cl82": -0.05}, "gap_eV": {"r²SCAN+rVV10": 1.72, "HSE06-D3(BJ)": 2.12}, "band_edges_from_the_vacuum_eV": {"r²SCAN+rVV10": {"highest_filled": -5.38, "lowest_empty": -3.66}, "HSE06-D3(BJ)": {"highest_filled": -5.61, "lowest_empty": -3.49}}, "dipole_e_Å": -0.21}]}, "structures": {"about": "Positions in Å of the reacting groups and the atoms that hold them, with the vacuum along +z. The minima and saddles are r²SCAN+rVV10's. The slab is periodic in its plane, so two bonded atoms may be printed a cell apart.", "the surface before the step": "Si34 5.54 8.31 12.65; Si37 8.28 5.54 12.37; Ge41 4.22 4.08 13.96; Si42 6.99 6.84 13.86; Si49 6.06 5.08 15.13; Ge50 8.80 7.78 15.14; Ge52 7.78 3.33 15.17; H73 5.72 5.50 16.52", "the surface after the step": "Si34 5.56 8.44 12.47; Si37 8.16 5.51 12.47; Ge41 4.29 3.94 14.18; Si42 7.00 7.15 13.78; Si49 5.92 3.83 16.06; Ge50 8.85 7.85 15.13; Ge52 8.03 2.98 15.29; H73 5.45 2.54 16.66; Cl81 5.96 4.99 17.77; Cl82 5.50 6.82 15.23"}, "run_times": ["search for the step's paths with the learned potential PET-MAD and D3(BJ), 2 runs (82 atoms): 2,087 to 3,993 s each on 16 vCPUs (AMD EPYC).", "starts for a second search with the learned potential PET-MAD and D3(BJ), 2 runs (82 atoms): 104 to 228 s each on 8 vCPUs (AMD EPYC, Intel Xeon).", "searches for saddles and their ends with a learned potential, and not DFT, 2 runs (82 atoms): 58 to 144 s each on one shared H100.", "search for the lowest product with the learned potential PET-MAD and D3(BJ) (82 atoms): 171 s on 16 vCPUs (AMD EPYC).", "single points of a molecule or a capped cluster in HSE06-D3(BJ), ωB97M-V, r²SCAN+rVV10, in a triple-zeta basis, in PySCF, 4 runs (23 to 25 atoms): 286 to 446 s each on 16 vCPUs (AMD EPYC).", "single points of a molecule or a capped cluster in HSE06-D3(BJ), ωB97M-V, r²SCAN+rVV10, in a triple-zeta basis, in PySCF (2 atoms): 11 s on 8 vCPUs (Intel Xeon).", "search for open lines to the bond with the learned potential PET-MAD and D3(BJ) (82 atoms): 536 s on 16 vCPUs (AMD EPYC).", "search for an intact product with the learned potential PET-MAD and D3(BJ) (82 atoms): 269 s on 16 vCPUs (Intel Xeon)."]}